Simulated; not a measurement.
{"formula": "Ag2InBS4", "space_group": "I-4", "property": "point defect", "of": {"defect": "F on S's site"}, "method": {"name": "r²SCAN supercell at one k-point, searched from several starting structures in PBEsol, corrected for its size, and set against HSE06's band edges", "program": "VASP 6.6.1, with our DFT code for the band edges and the permittivity, and pydefect 0.10.1 for the correction"}, "notes": ["Charges from +1 to −1 were calculated, in a supercell of 48 atoms whose images lie 10.3 Å apart. There, at one mean-value k-point, away from Γ, VASP relaxed ten defect structures with PBEsol, and then, with r²SCAN, the best at each charge that the defect held. A relaxation stops, often at its first step in the second functional, once it is predicted to gain under 4 meV more in the first or 8 meV in the second, and that gain is counted. One that runs out of steps may have up to 50 meV left. The size correction (after Kumagai and Oba) uses a static permittivity of 9.6 to 10.1 by axis.", "F₂ is taken as no richer than at 1000 K and 1 bar, and all else is at 0 K.", "Only the nearest neighbours are listed, so longer bonds may be left out.", "The remaining notes are on the crystal's structure and ground state.", "r²SCAN puts Cu's and Ag's filled d levels too high, so such a compound's gap is typically 0.6 to 1.1 eV too narrow, and can close."], "structure": {"cell": {"a": 5.657, "c": 10.108}, "sites": [["Ag", "2a", 0, 0, 0], ["Ag", "2c", 0, 0.5, 0.25], ["In", "2b", 0, 0, 0.5], ["B", "2d", 0, 0.5, 0.75], ["S", "8g", 0.1993, 0.2954, 0.6437]], "relaxed_in": "r²SCAN", "starting_structure": "a calculated one, made by putting other elements into a structure from the Materials Project or the Crystallography Open Database and relaxing it with the learned potential PET-OMat"}, "values": {"host_band_gap_eV": 2.15, "stable_charges": [1, -1], "transition_levels": [{"charges": "+1/-1", "above_valence_band_eV": 1.1, "below_conduction_band_eV": 1.05}], "formation_energy_with_fermi_level_at_valence_band_top_eV": {"+1": 0.52, "0": 1.75, "-1": 2.72}, "formation_energy_with_fermi_level_in_mid_gap_eV": 1.6, "growth_for_these_energies": {"favours_the_defect": "most", "chemical_potentials_from_elements_at_0_K_eV": {"F": -3.82, "S": -0.47}, "in_equilibrium_with": ["the phases into which the crystal would decompose, in its place", "elemental Ag", "solid AgBS₂ (structure by analogy)", "solid BF₃ from the Materials Project", "solid B₂S₃ from our own calculations"]}, "capture_of_a_carrier": {"charge_before": 0, "captures": "electron", "zero_phonon_line_eV": 1.17, "relaxation_energy_eV": 0.93, "mean_phonon_energy_meV": 21, "huang_rhys_factor": 43.3, "classical_barrier_to_nonradiative_capture_eV": 0.02, "emission_peak_if_radiative_eV": null, "emission_width_at_300_K_eV": null}}, "ground_state": {"method": "r²SCAN", "program": "our DFT code", "energy_above_hull_meV_per_atom": 23, "magnetic_order": "none"}, "notes_on_the_results": {"notes": ["Aligned by the mean electrostatic potential, HSE06's valence-band top lies 0.50 eV below r²SCAN's, and its conduction-band bottom 0.19 eV above r²SCAN's, whose gap is 1.46 eV with the supercell's settings. Unless it is said below, a deep level stays put while those edges move, so its depth changes by that edge's shift.", "The level (+1/−1) takes more than one electron at once (negative U), and there the charge 0 lies 0.13 eV higher.", "At a charge of +1, it has 1 B at 1.41 Å, where S had 1 B at 1.94 Å, 1 In at 2.48 Å and 2 Ag at 2.52 to 2.62 Å (of which 2 Ag are now 3.50 to 3.56 Å away and 1 In is now 2.87 Å away), and lies 0.6 Å off the site. At a charge of −1, it has 1 B at 1.40 Å and 1 Ag at 2.66 Å, where S had 1 B at 1.94 Å, 1 In at 2.48 Å and 2 Ag at 2.52 to 2.62 Å (of which 1 Ag is now 2.92 Å away and 1 In is now 2.75 Å away), and lies 0.9 Å off the site.", "These energies put the crystal 23 meV per atom above its competing phases of other formulas, which is within the functional's error, so it is taken as level with them, which narrows the chemical potentials' range or fixes them.", "At a charge of 0 the defect can capture an electron from the conduction-band bottom, which frees 1.17 eV. The atoms then move, by 12.0 amu^½ Å in mass-weighted distance, and give 0.93 eV to phonons, so the emission peaks at 0.25 eV. Of that relaxation, 0.12 eV is the correction for the cell's size, mostly for the ions' polarisation beyond it. The motion and its forces are only those within the cell. By the forces that set off that motion, the phonons' mean energy is 21 meV, and so the Huang–Rhys factor is 43. That makes the band 0.33 eV wide at half its height in the cold, and 0.53 eV at 300 K. The two states' parabolas cross 0.02 eV up, which is the classical barrier to capture without light. Any error in HSE06's gap passes into these energies. This capture is at the level (0/−1), 0.97 eV above the valence-band top and 1.17 eV below the conduction-band bottom. That isn't among the levels above, since the state at a charge of 0 misses being stable by 0.13 eV where it comes nearest. In that state, with one unpaired electron and 40% of the atoms' spin on one In, it has 1 B at 1.41 Å, where S had 1 B at 1.94 Å, 1 In at 2.48 Å and 2 Ag at 2.52 to 2.62 Å (of which 2 Ag are now 3.00 to 3.14 Å away and 1 In is now 2.80 Å away), and lies 0.6 Å off the site. Stiff modes rule the phonons' mean energy, so the Huang–Rhys factor is a lower bound. By these energies so much of what the capture frees goes to phonons that it would hardly give light, so its peak and width are only for information. In our tests in GaN, this method's emission peaks were 0.15 to 0.9 eV too low."], "on_the_method": {"known_error": "Twenty donors' levels were 0.15 eV from measured ones on average, but the seven deeper than 0.1 eV were 0.4 off and the worst 1.4; formation energies were 0.5 eV off for Schottky and Frenkel pairs, nearly all in halides, and a like calculation of neutral oxygen vacancies was 0.8 eV off."}}, "run_times": {"this_property": ["Our DFT code, r²SCAN single point (8 atoms, 4×4×4 k-mesh): 4 s on 4 vCPUs (AMD EPYC 9R45).", "Our DFT code, HSE06 single point with band energies (8 atoms, 5×5×5 k-mesh, bands at 2 k-points): 61 s on 16 vCPUs (AMD EPYC).", "Our DFT code, r²SCAN single point with band energies (8 atoms, 5×5×5 k-mesh, bands at 4 k-points): 8 s on 4 vCPUs (AMD EPYC).", "Our DFT code, r²SCAN DFPT Γ-point phonons, permittivity and Born charges with their ground state (8 atoms, 5×5×5 k-mesh, further k-points of its own for the field's response): 37 s on 16 vCPUs (AMD EPYC).", "pydefect, finite-size charge corrections, 14 runs: 2 to 4 s each on 4 vCPUs, summing to 30 s.", "Its runs, timed or not, include those on the perfect crystal, and any on an element, but not those behind its hull of competing phases."]}}